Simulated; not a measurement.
{"formula": "C27H28AsI2PPd", "space_group": "P1", "property": "Bader charges", "method": {"name": "r²SCAN+rVV10, with Bader's analysis of the density", "program": "our DFT code", "known_error": "In our tests on over 100 crystals, our DFT code's and VASP's mean charges of an element differed by 0.01 e in the median, and by about 0.3 e at most, in perchlorates, where our DFT code's match a calculation with all the electrons."}, "notes": ["Sites are numbered by element in the order of the structure's list, and are given only where an element's atoms differ by 0.05 e or more.", "A Bader charge is not an oxidation state: in a salt it's usually smaller, and in an alloy it also counts how the atoms share the space.", "Our own script averages the atoms' charges, and gives any maximum of the density on a bond between two like atoms of a non-metal or metalloid to those atoms.", "The values leave out spin–orbit coupling.", "The remaining notes are on the crystal's structure and ground state.", "In a crystal of molecules, the gap in r²SCAN+rVV10 was typically 35 to 45% narrower than by G₀W₀ in our tests."], "values": {"mean_charges_e": {"Pd": 0.04, "C": -0.13, "As": 0.99, "P": 1.84, "H": 0.05, "I": -0.43}, "charges_of_unlike_sites_e": {"C1": -0.04, "C2": -0.03, "C3": -0.65, "C4": -0.05, "C5": -0.04, "C6": -0.05, "C7": -0.67, "C8": -0.03, "C9": -0.05, "C10": -0.03, "C11": -0.02, "C12": -0.04, "C13": -0.05, "C14": -0.04, "C15": -0.02, "C16": -0.02, "C17": -0.27, "C18": -0.02, "C19": -0.03, "C20": 0.04, "C21": -0.03, "C22": -0.04, "C23": -0.37, "C24": -0.28, "C25": -0.04, "C26": -0.55, "C27": -0.02, "H1": 0.07, "H2": 0.07, "H3": 0.08, "H4": 0.09, "H5": 0.06, "H6": 0.06, "H7": 0.02, "H8": 0.04, "H9": 0.03, "H10": 0.06, "H11": 0.07, "H12": 0.06, "H13": 0.05, "H14": 0.05, "H15": 0.06, "H16": 0.03, "H17": 0.03, "H18": 0.03, "H19": 0.06, "H20": 0.03, "H21": 0.04, "H22": 0.02, "H23": 0.01, "H24": 0.06, "H25": 0.07, "H26": 0.07, "H27": 0.05, "H28": 0.05}, "mean_basin_volumes_Å3": {"Pd": 22.3, "C": 11.1, "As": 15.8, "P": 9.8, "H": 6.8, "I": 49.7}}, "structure": {"cell": {"a": 8.893, "b": 8.898, "c": 9.249, "alpha": 98, "beta": 110.92, "gamma": 98.31}, "sites": [["Pd", "1a", 0.005, -0.0029, -0.0029], ["C", "1a", 0.0172, 0.3124, 0.4809], ["C", "1a", 0.0511, 0.4655, 0.5605], ["C", "1a", 0.0564, 0.2768, 0.3478], ["C", "1a", 0.1243, 0.5845, 0.509], ["C", "1a", 0.1249, 0.3974, 0.2941], ["C", "1a", 0.1594, 0.55, 0.3748], ["C", "1a", 0.2042, 0.0139, 0.3888], ["C", "1a", 0.2365, 0.0401, 0.5504], ["C", "1a", 0.3094, 0.9442, 0.3325], ["C", "1a", 0.3698, 0.9943, 0.6533], ["C", "1a", 0.363, 0.6596, 0.0198], ["C", "1a", 0.4437, 0.8995, 0.4366], ["C", "1a", 0.4733, 0.9239, 0.597], ["C", "1a", 0.5421, 0.7304, 0.0823], ["C", "1a", 0.5539, 0.4049, 0.6383], ["C", "1a", 0.5893, 0.5465, 0.7415], ["C", "1a", 0.6019, 0.8601, 0.0151], ["C", "1a", 0.6597, 0.5764, 0.2942], ["C", "1a", 0.6674, 0.6968, 0.1989], ["C", "1a", 0.6819, 0.0087, 0.1484], ["C", "1a", 0.6684, 0.3101, 0.6636], ["C", "1a", 0.6996, 0.1554, 0.0828], ["C", "1a", 0.7401, 0.5923, 0.8697], ["C", "1a", 0.8314, 0.7943, 0.2225], ["C", "1a", 0.8175, 0.355, 0.7934], ["C", "1a", 0.8426, 0.9714, 0.2684], ["C", "1a", 0.8545, 0.4971, 0.8964], ["As", "1a", 0.8018, 0.7969, 0.9993], ["P", "1a", 0.0317, 0.0758, 0.253], ["H", "1a", 0.0187, 0.492, 0.6621], ["H", "1a", 0.1506, 0.7035, 0.572], ["H", "1a", 0.1597, 0.0962, 0.5987], ["H", "1a", 0.1535, 0.3712, 0.1902], ["H", "1a", 0.2146, 0.6423, 0.3328], ["H", "1a", 0.2862, 0.9275, 0.2074], ["H", "1a", 0.2889, 0.7489, 0.0065], ["H", "1a", 0.3238, 0.5865, 0.9017], ["H", "1a", 0.3322, 0.5863, 0.0947], ["H", "1a", 0.3907, 0.0172, 0.7778], ["H", "1a", 0.4371, 0.3694, 0.5378], ["H", "1a", 0.5255, 0.846, 0.3926], ["H", "1a", 0.5003, 0.6206, 0.7198], ["H", "1a", 0.5115, 0.8791, 0.9077], ["H", "1a", 0.5804, 0.8914, 0.6771], ["H", "1a", 0.5376, 0.5016, 0.2507], ["H", "1a", 0.5792, 0.1644, 0.0011], ["H", "1a", 0.5973, 0.0183, 0.2095], ["H", "1a", 0.6409, 0.2004, 0.5824], ["H", "1a", 0.7477, 0.5031, 0.2906], ["H", "1a", 0.6951, 0.628, 0.4194], ["H", "1a", 0.7457, 0.2595, 0.1761], ["H", "1a", 0.7814, 0.1554, 0.0182], ["H", "1a", 0.8524, 0.0007, 0.3906], ["H", "1a", 0.9063, 0.2804, 0.814], ["H", "1a", 0.9387, 0.7548, 0.2944], ["H", "1a", 0.9603, 0.2224, 0.5243], ["H", "1a", 0.9725, 0.5335, 0.9955], ["I", "1a", 0.2606, 0.1999, 0.0022], ["I", "1a", 0.9216, 0.8758, 0.6929]], "relaxed_in": "r²SCAN+rVV10", "starting_structure": "a measured one from the Crystallography Open Database"}, "ground_state": {"method": "r²SCAN+rVV10", "program": "our DFT code", "energy_above_hull_meV_per_atom": 153, "magnetic_order": "none"}, "notes_on_the_results": {"notes": ["The basins leave out 4% of the cell, where the density is under 0.001 electrons per bohr³."]}, "run_times": {"this_property": ["Our DFT code, r²SCAN+rVV10 single point with Bader charges (60 atoms, 80 k-points): 55 s on 16 vCPUs (AMD EPYC)."]}}